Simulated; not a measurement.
{"formula": "Sc2RuAu", "space_group": "P4/mmm", "property": "barrier to an atom's migration", "of": {"atom": "Sc", "mechanism": "interstitial", "path": "the easiest that leads in all three directions"}, "method": {"name": "r²SCAN in a supercell, on paths from nudged elastic bands in the learned potential PET-MAD", "program": "The DFT code, with UPET 0.3.1 and ASE 3.30 for the paths", "known_error": ""}, "notes": ["The barrier is the least energy, above the lowest form of one isolated interstitial, at which the hops that were found join into one network in three directions. The energy to make the interstitial, its binding to other defects, and zero-point motion are left out.", "The supercell has 64 atoms and repeats every 11.4 Å, with the crystal's lattice held. The interstitial is neutral, since the crystal is a metal.", "The potential's own figures and the hops' lengths come from structures that the learned potential PET-MAD relaxed and DFT didn't. The potential was trained on r²SCAN.", "DFT starts each form from the potential's structure, and can relax it into another, so two forms with one energy in DFT may have become the same.", "The limiting hop is that of DFT's path, and needn't be the one that sets the potential's own barrier.", "Within one search, any second potential only recalculates the energies, with no atom moved, and its figures aren't given here.", "The search follows a limited number of forms and hops, and can miss a lower path.", "Fixed settings of the search for hops, unless a run says otherwise: BFGS relaxes the defect's forms to 0.015 eV/Å or for 150 steps, whichever comes first. Each hop is first relaxed halfway along, in up to 5 of the roomiest ways past the atoms in between. Only hops that may bear on a barrier, and a few more, get a band, by one of those ways. Another way gets one only if its middle lies below that band's top, so a lower way can be missed. A band starts with 5 to 9 images between its ends, and has springs of 1 eV/Å² and the improved tangent. FIRE moves it to 0.3 eV/Å or for 25 steps, and then, with its top image climbing and looser limits for the others, to 0.04 eV/Å or for 80 steps. A band that passes a resting place is split there. A top image that hasn't settled is then moved on its own, by BFGS. A hop is given up if its ends relax to other places, if over 0.12 eV/Å is left on its top image, or if an atom jumps over 2.2 Å between images. In a larger cell BFGS relaxes each form and saddle to 0.01 eV/Å or for 110 steps, with a saddle kept from moving along its unstable mode, or along its band if none is found. It counts as lost there if its fastest atom's distance to one of its 4 nearest neighbours changes by over 0.3 Å. Any band still running 120 minutes into the search is stopped, and so is any relaxation at 180 minutes.", "Fixed settings of the denser bands in PET-MAD: up to 12 hops that still have no saddle, and may decide the easiest path or the barrier that was asked for, get such bands from two starts, and keep the lower. Those have 7 to 35 images between their ends, whatever number the run has set, and springs of 5 eV/Å². FIRE moves them whole for up to 250 steps, and only then do their top images climb, by BFGS. They are given up 220 minutes into the search, and in this potential the search's other two limits on time are 180 minutes longer than usual.", "Fixed settings of DFT's correction of a hop: it takes up to 10 quasi-Newton steps, which start from the potential's force constants and move no atom over 0.2 Å. They end once the next is predicted to change the energy by under 0.02 eV, or 0.06 after the last that is allowed, and that change is added. A saddle whose first forces reach 0.15 eV/Å (rms) is also tested by a step off it, if any step is left.", "The values leave out spin–orbit coupling."], "caution": "Some of these results are doubtful; see the notes after them.", "values": {"barrier_in_all_three_directions_eV": 0.32, "hops_calculated_in_DFT": [{"between": "form A and form A", "atoms_move_by_Å": [2.01, 1.17, 1.17], "saddle_above_the_lowest_form_eV": 0.28}, {"between": "form A and form A", "atoms_move_by_Å": [1.69, 1.23, 1.17], "saddle_above_the_lowest_form_eV": 0.32}], "energy_above_the_lowest_form_eV": {"form A": 0.0, "form B": 0.02}, "neighbours_of_the_atom_that_moves_farthest": {"at_the_limiting_saddle": "1 Ru at 2.11 Å, 2 Sc at 2.53 Å and 2 Au at 2.67 Å", "nearest_other_atom_there": "Sc at 3.12 Å", "nearest_Ru_there_had_they_not_moved": "1.31 Å"}, "by_the_learned_potential_alone": {"barrier_in_all_three_directions_without_size_correction_eV": null, "energies_along_the_limiting_hop_without_size_correction_eV": [0.0, 0.02, 0.08, 0.15, 0.07, 0.02, 0.0], "limiting_hop_bows_by_Å": 0.2}}, "structure": {"cell": {"a": 4.59, "c": 3.357}, "sites": [["Sc", "2e", 0, 0.5, 0.5], ["Ru", "1a", 0, 0, 0], ["Au", "1c", 0.5, 0.5, 0]], "relaxed_in": "r²SCAN", "starting_structure": "a calculated one from the Alexandria database"}, "ground_state": {"method": "r²SCAN", "program": "dft", "energy_above_hull_meV_per_atom": 71, "magnetic_order": "none"}, "notes_on_the_results": {"notes": ["As the potential relaxes it in this supercell, without DFT, the interstitial can rest in several forms. Form A is a pair of Sc atoms 2.39 Å apart, in place of one on a site of Sc. Form B, which is 0.06 eV higher, is at (0.00, 0.20, 0.27), with 1 Ru at 2.11 Å and 1 Sc at 2.38 Å.", "The barrier isn't corrected for the strain between the defect and its periodic copies, which is often worth 0.1 eV. The potential's correction, from a cell of 256 atoms (18.4 Å), wasn't applied, since its energies shift there against each other by up to 0.22 eV, which is more than strain would explain, so the cell's size may matter more than usual. With the larger cell's energies, the potential's own barrier would go from 0.23 to 0.43 eV. No elastic band was run there, and its forms and saddles were only relaxed again, so one of them may have turned into another.", "On the potential's interstitial and saddle, r²SCAN found forces of 0.09 eV/Å (rms). Relaxing them in r²SCAN moved atoms by up to 0.10 Å. That took 1 step for the interstitial and 1 step for the saddle.", "Of 16 candidate hops, the potential has a finished band for 12. The search dropped 4 of the 16 beforehand, for lying over about 5 eV halfway or for sliding to another resting place. With no correction for the cell's size, it has the limiting hop's top at 0.15 eV. The lowest hops that this calculation left to the potential are one from form A to form B, of 1.17 Å, with its top at 0.06 eV; one from form B to form B, in which 2 atoms move together, by 1.57 and 1.57 Å, at 0.20 eV; one from form B to form B, of 1.55 Å along c, at 0.20 eV.", "The easiest path, which crosses the crystal in the ab plane, takes 0.28 eV, by a calculation that rests partly on structures which only the potential relaxed.", "The potential's own barrier has no value, since the top of a hop that may decide the barrier changes from 0.15 to 0.37 eV between supercells of 64 and 256 atoms. Taken as they stand, its energies give 0.23 eV in this supercell.", "The remaining notes are on the crystal's structure and ground state.", "The crystal lies 71 meV per atom above another structure of this formula, one from Alexandria in space group P4/mmm too but with its atoms arranged differently."]}, "run_times": {"this_property": ["The learned potential PET-MAD, relaxations and nudged elastic bands for an interstitial's hops, then single points of the smaller cell in PET-OMat (65 atoms, at least 12 paths, minima and saddles relaxed again with 257 atoms): 12 min on 16 vCPUs (AMD EPYC).", "The learned potential PET-MAD, finite-difference Hessian to precondition DFT's steps, 4 runs (65 atoms): 33 to 47 s each on 4 vCPUs (Intel Xeon), summing to 2.8 min.", "r²SCAN single point, 8 runs (65 atoms, 75 k-points): 2.5 to 12 min each on 16 vCPUs (Intel Xeon), summing to 37 min.", "Together these used 13 vCPU-hours."]}}